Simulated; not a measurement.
{"formula": "Mg3RuRh2Ga3", "space_group": "P-62m", "property": "optical response and colour of a metal", "method": {"name": "r²SCAN", "program": "dft", "known_error": "In our tests on 21 metals, its reflectance near 633 nm missed the measured one by 4 percentage points in the median, but by 19 to 28 in copper, TiN and AuAl₂, and in an earlier test by 38 in VN."}, "notes": ["The spectrum is that of independent particles, without local fields or spin–orbit coupling. The free electrons' damping isn't calculated, but taken as 0.1 eV. The transitions between bands are smeared by 0.1 eV, and their lifetimes, which would smooth peaks and dips, are left out.", "A reflectance is a flat surface's at normal incidence, and the colour is that of its mirror reflection in daylight. They and ε are means over polarisations. The film is free-standing and has that mean ε, and the sunlight is AM1.5G. The sphere is far smaller than the wavelength, and a value for a range is a mean over photon energy.", "The lowest plasmon is taken as the first energy at which ε₁ rises through zero with an ε₂ under 2, or under 5 if that zero is sharp. The strongest peak of energy loss can lie far higher. Over 8 eV ε₁ often grazes zero, so the plasmon can be many eV wide, and another zero could have counted. Its energy hasn't been tested against measurement."], "values": {"unscreened_plasma_energy_of_free_electrons_eV": 4.6, "least_unscreened_plasma_energy_over_polarisations_eV": 3.87, "polarisation_of_plasmon_and_onset": "across c", "lowest_plasmon_eV": 16.59, "interband_onset_eV": null, "reflectance_percent": {"450 nm": 56, "550 nm": 54, "633 nm": 56, "650 nm": 56}, "permittivity_at_633_nm": {"ε1": -3.7, "ε2": 17}, "interband_ε2": {"0.5 eV": 95, "0.75 eV": 57, "1 eV": 40, "1.25 eV": 27, "1.5 eV": 18, "2 eV": 16, "3 eV": 11, "5 eV": 7.2}, "plasmonic_quality_−ε1/ε2_at_633_nm": 0.22, "colour_CIELAB": {"L*": 79, "a*": 1, "b*": 0, "C*": 1}, "sunlight_absorbed_by_an_opaque_piece_percent": 37, "daylight_through_a_10_nm_film_percent": 27, "width_of_hyperbolic_range_eV": 0.0, "absorption_of_a_small_sphere_in_water_um2_per_um3": {"400 to 700 nm": 18, "700 to 1350 nm": 5.3}, "mean_interband_ε2_from_800_to_2500_nm": 43}, "structure": {"cell": {"a": 7.224, "c": 3.084}, "sites": [["Mg", "3f", 0.3845, 0, 0], ["Ru", "1a", 0, 0, 0], ["Rh", "2d", "1/3", "2/3", 0.5], ["Ga", "3g", 0.7164, 0, 0.5]], "relaxed_in": "r²SCAN", "starting_structure": "a calculated one from the Alexandria database"}, "ground_state": {"method": "r²SCAN", "program": "dft", "energy_above_hull_meV_per_atom": 72, "magnetic_order": "none"}, "notes_on_the_results": {"notes": ["The free electrons' plasma energy is 4.60 eV (4.9 across c and 3.9 along c). The plasmon is given for light polarised across c, where the crystal conducts best. That polarisation's ε₁ first rises through zero at 6.13 eV, but with an ε₂ of 4.7 that is too damped to count as a plasmon. With such a loss a zero counts only if its width is under a fifth of its energy, and this one's width is more than that energy. The lowest zero that is sharp, or has little loss, is the plasmon at 16.59 eV. By axis, the lowest plasmons are: none under 8 eV (a zero at 6.13 eV is too damped) across c and 7.15 eV (a zero at 1.49 eV is too damped) along c.", "Up to 8 eV, the mean ε₂ of the transitions between bands has a local peak of 6.1 at 6.8 eV. For light polarised across c, the ε₂ of the transitions between bands is already over 1 at 0.3 eV, the lowest energy that is looked at, so no onset is given. A clear window, in which it stays under 1 just above the plasmon, is looked for only where the plasmon lies under 5 eV.", "At 633 nm, by axis, ε is −6.6 + 17i across c and 2.2 + 15i along c. Depending on the polarisation, it reflects 60% across c and 47% along c, a contrast of 13 points.", "The absorption of a small sphere of it in water has no strong, clear peak between 0.5 and 5 eV, but rises to 73 μm² per μm³ by 5 eV. The sphere's plasmon needs ε₁ near −3.5 and a small ε₂.", "From 1.49 eV to 2.83 eV, ε₁ is negative for one polarisation and positive for another, and that is the widest of several such stretches. But to count as hyperbolic it has to be larger in size than ε₂ in both, and no such range is 0.05 eV wide. Within that stretch it comes nearest at 2.56 eV, where ε is −6.0 + 14i across c and 4.9 + 13i along c."]}, "run_times": {"this_property": ["r²SCAN single point with independent-particle optics (9 atoms, 504 k-points, 119 bands, k·p interpolation between the k-points): 87 s on 4 vCPUs (AMD EPYC)."]}}